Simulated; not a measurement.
{"formula": "C15HF11N2O2", "space_group": "Cmc2_1", "property": "orbital make-up of the electronic states", "method": {"name": "r²SCAN+rVV10, with Löwdin's projections of the states", "program": "our DFT code", "known_error": "In our tests on 61 crystals, our DFT code and VASP agreed within 0.05 eV on a centre and 1 point on a share nine times in ten, but another choice of orbitals often changes a share by 10 to 60% of itself, and typically moves a centre by 0.1 eV, or by 0.3 for an early metal's d and 0.7 for a metal's p."}, "notes": ["Our DFT code projects the states on free atoms' orbitals, made orthogonal by Löwdin's method, and our own script averages over energy, so counts and shares are approximate.", "A shell's centre is the mean energy of the middle 80% of its filled states, over all its element's atoms, and its marks are the means around their 10% and 90% points. Its count includes its share of the bonds, so a formally empty shell has one too.", "Energies are from the valence-band top, and states are counted down to −12 eV. A shell may have gaps between its marks, so its centre is a mean and needn't be a level. Weight in a distant band can pull a mark far out, and the centre too.", "The shares of the highest filled and the lowest empty state are means over any states that are degenerate with them. Those within 0.3 eV can differ, since a flatter band nearby can outweigh that state.", "The rest of the states lies in shells that aren't named, such as most elements' outer s, or in no orbital, as between the atoms.", "The remaining notes are on the crystal's structure and ground state.", "In a crystal of molecules, the gap in r²SCAN+rVV10 was typically 35 to 45% narrower than by G₀W₀ in our tests."], "caution": "Some of these results are doubtful; see the notes after them.", "values": {"filled_shells": {"C 2p": {"electrons_per_atom": 2.2, "centre_eV": -5.84, "lower_mark_eV": -10.0, "upper_mark_eV": -0.3}, "H 1s": {"electrons_per_atom": 0.6, "centre_eV": -5.68, "lower_mark_eV": -8.3, "upper_mark_eV": -2.1}, "O 2p": {"electrons_per_atom": 4.6, "centre_eV": -3.23, "lower_mark_eV": -6.2, "upper_mark_eV": -0.4}, "N 2p": {"electrons_per_atom": 3.2, "centre_eV": -5.25, "lower_mark_eV": -10.0, "upper_mark_eV": -0.9}, "F 2p": {"electrons_per_atom": 5.2, "centre_eV": -5.84, "lower_mark_eV": -9.0, "upper_mark_eV": -3.1}}, "shares_within_0.3_eV_of_the_valence_band_top_percent": {"C 2p": 63, "F 2p": 20, "O 2p": 10, "N 2p": 5, "the rest": 2}, "shares_within_0.3_eV_of_the_conduction_band_bottom_percent": {"C 2p": 51, "O 2p": 31, "N 2p": 11, "F 2p": 2, "the rest": 4}, "shares_of_the_highest_filled_state_percent": {"C 2p": 68, "F 2p": 27, "O 2p": 2, "the rest": 3}, "shares_of_the_lowest_empty_state_percent": {"C 2p": 52, "O 2p": 31, "N 2p": 10, "F 2p": 3, "the rest": 4}}, "structure": {"cell": {"a": 25.807, "b": 9.345, "c": 5.96}, "sites": [["C", "4a", 0, 0.2278, 0], ["C", "8b", 0.0296, 0.2467, 0.3697], ["C", "8b", 0.0951, 0.2446, 0.0712], ["C", "8b", 0.115, 0.3522, 0.9355], ["C", "8b", 0.1274, 0.1325, 0.1334], ["C", "8b", 0.1661, 0.3482, 0.8639], ["C", "8b", 0.1785, 0.1278, 0.0648], ["C", "8b", 0.1979, 0.2366, 0.931], ["H", "4a", 0, 0.2982, 0.8546], ["O", "8b", 0.0575, 0.2504, 0.5319], ["N", "8b", 0.0436, 0.2478, 0.1474], ["F", "4a", 0, 0.0893, 0.9184], ["F", "8b", 0.0853, 0.4619, 0.8757], ["F", "8b", 0.108, 0.0241, 0.2501], ["F", "8b", 0.185, 0.4534, 0.7379], ["F", "8b", 0.2083, 0.0167, 0.1183], ["F", "8b", 0.2472, 0.233, 0.8664]], "relaxed_in": "r²SCAN+rVV10", "starting_structure": "a measured one from the Crystallography Open Database"}, "ground_state": {"method": "r²SCAN+rVV10", "program": "our DFT code", "energy_above_hull_meV_per_atom": 305, "magnetic_order": "none"}, "notes_on_the_results": {"notes": ["What a shell has below the lowest energy that is counted, as in the 2s bands of N, O and F, is left out, so its count can be short. That limit may run through a band here, so the marks and centres of C 2p and N 2p may depend on it.", "The remaining notes are on the crystal's structure and ground state.", "Its volume ends 6% smaller than in the measured structure from which it began. The calculation leaves out thermal and zero-point expansion."]}, "run_times": {"this_property": ["Our DFT code, r²SCAN+rVV10 single point with density of states (62 atoms, 45 k-points, 490-point k-mesh for the density of states): 6.2 min on 16 vCPUs (Intel Xeon)."]}}